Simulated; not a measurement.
{"formula": "GdCu3Mn4O12", "space_group": "Im-3", "property": "relaxed structure and formation energy", "method": {"name": "r²SCAN+U (U = 3 eV on Cu and 1.7 eV on Mn)", "program": "dft", "known_error": "On oxides, oxysalts and halides of mono- and divalent Cu in our tests, each left out of the fit of its elements' energies, it missed measured formation enthalpies by 0.02 eV per atom on average. Its competing phases and elements may have used any of our builds. Put on one zero, their energies agreed within 0.13 meV per atom in nine of ten, but about one magnetic run in fifty ended in another state."}, "notes": ["A learned potential took the relaxation's first steps, and DFT finished it. No distortion of lower symmetry was looked for, except any that an order of spins or orbitals brings, so the crystal may be unstable against one.", "The hull is built from a list of measured and predicted phases of these elements, in the same method. Most of those were relaxed by a learned potential and then loosely by DFT, which in a few left the potential's cell as it was.", "The energies of the metals with a U, and of O₂, F₂ and Cl₂, each have a shift that is fitted to measured formation enthalpies.", "The states at the Fermi level are averaged over about 0.1 eV.", "The formation energy is relative to ferromagnetic hcp Gd, Cu's fitted energy, Mn's fitted energy and O₂'s fitted energy.", "Our list of phases has no other structure of this formula, so none was compared.", "r²SCAN+U can choose the wrong magnetic order, or give one to a crystal that really has none."], "caution": "Some of these results are doubtful; see the notes after them.", "values": {"formation_energy_eV_per_atom": -1.849, "energy_above_hull_meV_per_atom": 0, "band_gap_eV": 0.0, "states_at_fermi_level_per_eV_per_atom": 0.14, "unenhanced_sommerfeld_coefficient_mJ_per_K2_per_mol_of_atoms": 0.34, "density_g_per_cm3": 6.56, "volume_Å3_per_atom": 9.62, "magnetic_order": "ferrimagnetic", "kind_of_order_is_decided_in_this_method": false, "net_moment_μB_per_formula_unit": 3.0, "dimensions_of_bonding": 3, "is_polar": false, "nearest_neighbours_Å": {"Mn–O": 1.92, "Cu–O": 1.96, "Gd–O": 2.53}, "neighbours": {"Gd": "12 O at 2.53 Å [GdO₁₂ icosahedron]", "Cu": "8 O (4 at 1.96 and 4 at 2.75 Å) [CuO₄ square, angles 83 to 97°; 4 more O at 3.19 Å]", "Mn": "6 O at 1.92 Å [MnO₆ octahedron]", "O": "2 Mn at 1.92 Å, 2 Cu at 1.96 and 2.75 Å and 1 Gd at 2.53 Å"}, "shortest_distances_of_other_pairs_Å": {"Gd–Mn": 3.15, "Cu–Mn": 3.15, "Gd–Cu": 3.64, "Cu–Cu": 3.64, "Mn–Mn": 3.64}, "lowest_mixture_of_other_formulas": [{"formula": "GdMn2O5", "space_group": "Pbam", "share_of_atoms": 0.4, "formation_energy_eV_per_atom": -2.637, "structure_is_from": "the Materials Project"}, {"formula": "CuO", "space_group": "C2/c", "share_of_atoms": 0.3, "formation_energy_eV_per_atom": -0.813, "structure_is_from": "the Materials Project"}, {"formula": "MnO2", "space_group": "P4_2/mnm", "share_of_atoms": 0.3, "formation_energy_eV_per_atom": -1.836, "structure_is_from": "the Materials Project"}], "energy_above_that_mixture_meV_per_atom": 0}, "structure": {"cell": {"a": 7.273}, "sites": [["Gd", "2a", 0, 0, 0], ["Cu", "6b", 0, 0.5, 0.5], ["Mn", "8c", 0.25, 0.25, 0.25], ["O", "24g", 0, 0.1793, 0.2986]], "relaxed_in": "r²SCAN+U (U = 3 eV on Cu and 1.7 eV on Mn)", "before_relaxation": {"source": "a calculated one from the Materials Project", "space_group": "Im-3", "cell": {"a": 7.428}, "sites": [["Gd", "2a", 0, 0, 0], ["Cu", "6b", 0, 0.5, 0.5], ["Mn", "8c", 0.25, 0.25, 0.25], ["O", "24g", 0, 0.1671, 0.3045]]}}, "notes_on_the_results": {"notes": ["Through its 12 O, Gd shares faces with 8 Mn, edges with 6 Cu, and corners with 12 Cu. Through its 8 O, Cu shares edges with 2 Gd, 4 Cu and 8 Mn, and corners with 4 Gd. Through its 6 O, Mn shares faces with 2 Gd, edges with 6 Cu, and corners with 6 Mn (Mn–O–Mn 142°).", "The relaxed crystal is itself among the listed phases, one from the Materials Project, and the Materials Project or the COD lists a sample in its space group.", "The magnetic order is undecided, since the lowest states are too close to rank with confidence.", "The Mn ions lie on a symmetry axis and, by a rough count from the net moment, may have their d level partly filled, and no run started from a Jahn–Teller distortion that alternates from ion to ion. So r²SCAN+U could have missed a gap that needs such a distortion, or an order of the orbitals or charges.", "Occupations of the d shells' natural orbitals, out of 1 for each spin, with U = 3 eV on Cu and 1.7 eV on Mn: Cu, majority 1.00 × 3, 0.99 × 2 and minority 1.00, 0.99 × 2, 0.98, 0.37; Mn, majority 0.99 × 3, 0.57 × 2 and minority 0.27 × 2, 0.13, 0.11 × 2.", "The electrons with a U may settle in several states, and this is the lowest that a search found in this cell.", "Its Fermi level lies about 0.6 eV above a gap of about 0.4 eV, with 1 electron between them for every 20 atoms.", "The crystal comes out as a metal with its U, which suits insulators: a U favours moments, and an order of charges or orbitals that would open a gap can be missed."]}, "run_times": {"relaxation_and_ground_state": ["r²SCAN+U single point, 16 runs (20 atoms, spin-polarised): from 8 s (3×3×3 k-mesh, light settings) to 25 s (4×4×4 k-mesh) on 4 vCPUs (AMD EPYC), summing to 4.5 min.", "r²SCAN+U single point, 23 runs (spin-polarised): from 13 s (20 atoms, 6×6×6 k-mesh, light settings) to 47 s (40 atoms, 108 k-points, light settings) on 16 vCPUs, summing to 8.1 min.", "r²SCAN+U search for the lowest filling of the orbitals, 2 runs (20 atoms, 3×3×3 k-mesh, spin-polarised, light settings): 23 to 60 s each on 4 vCPUs (AMD EPYC).", "r²SCAN+U relaxation, 2 runs (20 atoms, 6×6×6 k-mesh, spin-polarised, 5 steps): 17 to 22 s each on 16 vCPUs (AMD EPYC).", "r²SCAN+U single point with band energies, 3 runs (20 atoms, 8×8×8 k-mesh, spin-polarised): from 11 s (bands at 14 k-points) to 22 s (bands at 90 k-points) on 16 vCPUs (AMD EPYC), summing to 48 s.", "Together these used 2.9 vCPU-hours."]}}